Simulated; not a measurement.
{"formula": "HgZnF6", "space_group": "P-1", "property": "plasma frequency and Fermi velocity", "method": {"name": "r²SCAN", "program": "The DFT code and BoltzTraP2 26.3.1", "known_error": "In our tests on 28 metals, its plasma frequencies missed the measured ones by 13% in the median and were mostly too high, most of all in the magnets Fe and FeSn, at 1.7 and 2.6 times the measured."}, "notes": ["BoltzTraP2 interpolated the bands from 2450 irreducible k-points. The sums over the Fermi surface are at 300 K, without spin–orbit coupling. The plasma frequency is Drude's, unscreened. All electrons are taken to have one mean free path λ, which isn't calculated. Correlations that make electrons heavier are left out."], "caution": "Some of these results are doubtful; see the notes after them.", "structure": {"cell": {"a": 5.125, "b": 5.195, "c": 5.52, "alpha": 66.36, "beta": 63.72, "gamma": 63.49}, "sites": [["Hg", "1a", 0, 0, 0], ["Zn", "1h", 0.5, 0.5, 0.5], ["F", "2i", 0.117, 0.77, 0.7324], ["F", "2i", 0.2809, 0.5799, 0.2778], ["F", "2i", 0.3619, 0.1403, 0.765]], "relaxed_in": "r²SCAN", "starting_structure": "a calculated one from the Alexandria database"}, "values": {"plasma_frequency_eV": 0.86, "rms_fermi_velocity_1e5_m_per_s": 1.54, "resistivity_times_mean_free_path_1e-16_ohm_m2": 108, "lowest_plasma_frequency_eV": 0.71, "highest_plasma_frequency_eV": 1.0, "resistivity_times_mean_free_path_along_best_axis_1e-16_ohm_m2": 81.9, "resistivity_times_mean_free_path_along_worst_axis_1e-16_ohm_m2": 169}, "ground_state": {"method": "r²SCAN", "program": "dft", "energy_above_hull_meV_per_atom": 73, "magnetic_order": "none"}, "notes_on_the_results": {"notes": ["The plasma frequency is 1.00 eV at 19° from b, 0.84 at 23° from [10−1] and 0.71 at 23° from [1−11], with a root mean square of 0.86. On their own k-mesh, these sums have 0.17 states per eV and atom at the Fermi level.", "The resistivity times λ is 81.9 × 10⁻¹⁶ Ω m² at 15° from b, 105 at 17° from [10−1] and 169 at 19° from [1−11], with a harmonic mean of 108.", "In this method it has few carriers, whose number rests on a slight overlap of the bands, so these figures are only rough.", "The remaining notes are on the crystal's structure and ground state.", "The ground state's bands, in r²SCAN, touch or overlap only slightly, and that functional can close a real gap."]}, "run_times": {"this_property": ["r²SCAN single point with band energies, 6 runs (8 atoms, 392 k-points): from 9 s (bands at 325 k-points) to 17 s (bands at 320 k-points) on 16 vCPUs (Intel Xeon), summing to 73 s.", "BoltzTraP2, band interpolation and Boltzmann transport, 3 runs (8 atoms, 2 bands): from 3 s (325 irreducible k-points) to 25 s (2,450 irreducible k-points) on 4 vCPUs (Intel Xeon), summing to 32 s.", "Together these used 22 vCPU-minutes."]}}